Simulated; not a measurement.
{"formula": "MnTeO4", "space_group": "Cmmm", "property": "Bader charges", "method": {"name": "r²SCAN+U (U = 1.7 eV on Mn), with Bader's analysis of the density", "program": "our DFT code", "known_error": "In our tests on over 100 crystals, our DFT code's and VASP's mean charges of an element differed by 0.01 e in the median, and by about 0.3 e at most, in perchlorates, where our DFT code's match a calculation with all the electrons."}, "notes": ["A Bader charge is not an oxidation state: in a salt it's usually smaller, and in an alloy it also counts how the atoms share the space.", "Our own script averages the atoms' charges, and gives any maximum of the density on a bond between two like atoms of a non-metal or metalloid to those atoms.", "Electrons between the atoms, as in an electride, count as an atom's unless the density has a maximum there.", "The values leave out spin–orbit coupling.", "The remaining notes are on the crystal's structure and ground state.", "r²SCAN+U can choose the wrong magnetic order, or give one to a crystal that really has none."], "caution": "The crystal's structure or ground state is in some doubt; see the notes after the results.", "values": {"mean_charges_e": {"Mn": 1.66, "Te": 3.26, "O": -1.23}, "mean_basin_volumes_Å3": {"Mn": 9.3, "Te": 9.6, "O": 13.2}}, "structure": {"cell": {"a": 6.514, "b": 7.036, "c": 3.126}, "sites": [["Mn", "2a", 0, 0, 0], ["Te", "2c", 0.5, 0, 0.5], ["O", "4h", 0.2102, 0, 0.5], ["O", "4i", 0, 0.3183, 0]], "relaxed_in": "r²SCAN+U (U = 1.7 eV on Mn)", "starting_structure": "a calculated one from the Alexandria database"}, "ground_state": {"method": "r²SCAN+U", "program": "our DFT code", "energy_above_hull_meV_per_atom": 62, "magnetic_order": "antiferromagnetic"}, "notes_on_the_results": {"notes": ["The remaining notes are on the crystal's structure and ground state.", "Another structure of this formula, one built by analogy with a form of CoTeO₄, in space group P2_1/c, lies 35 meV per atom below the crystal.", "The crystal comes out as a metal with its U, which suits insulators: a U favours moments, and an order of charges or orbitals that would open a gap can be missed."]}, "run_times": {"this_property": ["Our DFT code, r²SCAN+U single point with Bader charges (12 atoms, 768 k-points, spin-polarised): 31 s on 16 vCPUs (Intel Xeon)."]}}